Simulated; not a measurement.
{"formula": "PbCd2Cl6", "space_group": "P-31m", "property": "electric field gradients and quadrupole couplings", "method": {"name": "r²SCAN+rVV10", "program": "dft", "known_error": "In our tests on 74 crystals, 83 quadrupole couplings of various elements lay typically 10% from the measured ones, and within 25% four times in five, though small ones can be far off."}, "notes": ["The gradients are for atoms at rest. Vzz is the tensor's principal value of largest size. A coupling is the size of eQVzz/h, for the isotope's tabulated quadrupole moment Q (Stone, IAEA, INDC(NDS)-0833, 2021).", "Spin–orbit coupling is left out, which can move the gradients at and beside Pb. In our tests it moved some heavy elements' by next to nothing, and Bi's in Bi₂Se₃ by over half.", "We haven't compared a gradient at Pb with measurement, so the known error doesn't cover it.", "The remaining notes are on the crystal's structure and ground state.", "Without spin–orbit coupling, the gap in r²SCAN+rVV10 of a halide of Tl or Pb is typically about 10% too narrow.", "With spin–orbit coupling a gap in r²SCAN+rVV10 is usually too narrow, so it needn't be nearer the real one than the gap without."], "values": {"sites": {"Pb": {"Vzz_1e21_V_per_m2": 0.4, "asymmetry": 0.0}, "Cd": {"Vzz_1e21_V_per_m2": 0.54, "asymmetry": 0.0}, "Cl": {"Vzz_1e21_V_per_m2": -9.38, "asymmetry": 0.36, "Vzz_axis": "at 82° to its shortest bond (to Cd)", "isotope": "35Cl", "quadrupole_coupling_size_MHz": 18.5, "highest_NQR_line_MHz": 9.46}}}, "structure": {"cell": {"a": 6.725, "c": 6.178}, "sites": [["Pb", "1a", 0, 0, 0], ["Cd", "2d", "1/3", "2/3", 0.5], ["Cl", "6k", 0.3577, 0, 0.26]], "relaxed_in": "r²SCAN+rVV10", "starting_structure": "a calculated one from the Alexandria database"}, "ground_state": {"method": "r²SCAN+rVV10", "program": "dft", "energy_above_hull_meV_per_atom": 25, "magnetic_order": "none"}, "notes_on_the_results": {"notes": ["By Löwdin's projections, Cl's p orbital along the axis of Vzz holds 1.96 electrons, and the two across it 1.83 each on average. These counts move charge from anions to cations, so they compare only between sites with like neighbours, and to about 0.03 electron. In our tests an imbalance of under 0.2 electron followed the gradient poorly."]}, "run_times": {"this_property": ["r²SCAN+rVV10 single point with electric field gradients (9 atoms, 192 k-points): 21 s on 4 vCPUs (Intel Xeon).", "r²SCAN+rVV10 single point (9 atoms, 192 k-points): 37 s on 4 vCPUs (Intel Xeon).", "Together these used 3.9 vCPU-minutes."]}}